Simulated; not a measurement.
{"formula": "PtHg2", "space_group": "P4/mmm", "property": "sound speeds, the Debye temperature, and rough estimates of the thermal conductivity", "method": {"name": "Christoffel's equation for sound, starting from the crystal as relaxed in r²SCAN+D4", "program": "dft", "run_in": "r²SCAN+D4", "by_quantity": ["Debye temperature, longitudinal speed of sound, transverse speed of sound: r²SCAN+D4, from the elastic constants"], "in_general": "The elastic constants, from strained cells in the ground state's own method, give the speeds and the Debye temperature. Cahill's model gives the conductivity of a glass, and Slack's formula a rough one for the crystal, with no scattering calculated and the anharmonicity guessed from Poisson's ratio. In our test on 51 measured crystals, with r²SCAN's elastic constants, Slack's was typically off by a factor of 2.6, either way. The ground state's own program gives the stresses. Our own scripts fit the elastic constants to them, and apply the published formulas."}, "values": {"longitudinal_sound_speed_of_a_polycrystal_in_km/s": 3.12, "shear_sound_speed_of_a_polycrystal_in_km/s": 1.42, "Debye_mean_of_the_sound_speeds_in_km/s": 1.57, "highest_sound_speed_in_any_direction_in_km/s": 3.77, "lowest_sound_speed_in_any_direction_in_km/s": 0.8, "acoustic_impedance_of_a_polycrystal_in_MRayl": 46.6, "Debye_temperature_from_the_elastic_constants_in_K": 166, "least_lattice_thermal_conductivity_at_300_K_by_Cahill's_model_in_W/(m_K)": 0.41, "lattice_thermal_conductivity_at_300_K_by_Slack's_formula_in_W/(m_K)": null}, "structure": {"cell": {"a": 4.741, "c": 2.948}, "sites": [["Pt", "1a", 0, 0, 0], ["Hg", "2e", 0, 0.5, 0.5]], "relaxed_in": "r²SCAN+D4", "starting_structure": "a measured one from the Crystallography Open Database"}, "notes_on_the_results": {"notes": ["Sound, from the elastic constants by the DFT code's r²SCAN+D4: in a polycrystal 3.12 km/s lengthwise and 1.42 in shear, from a bulk modulus of 105 GPa, a shear modulus of 30.2 GPa and a density of 14.95 g/cm³. Its acoustic impedance is 46.6 MRayl.", "The three waves' speeds in km/s are 3.30, 1.47 and 0.80 along a; 3.77, 1.47 and 1.47 along c. Over all directions they range from 0.80 to 3.77.", "Debye temperature: 166 K, from a mean speed of 1.57 km/s, which is over the single crystal's directions and weights the slowest waves most.", "Cahill's model gives 0.41 W/(m K) at 300 K for the conductivity that its lattice would have as a glass, which is roughly the least that it could have.", "In r²SCAN+D4 it is a metal, whose electrons carry and scatter heat, so Slack's estimate is left out.", "A scan of these strained cells with the program dftd4 found no sharp step in D4."]}, "run_times": {"this_calculation": ["r²SCAN+D4 relaxation in a fixed cell for the elastic constants, 5 runs (3 atoms, 6,400 k-points, 1 step): 12 to 28 s each on 16 vCPUs, summing to 1.8 min.", "dftd4, D4 dispersion coefficients under strain (3 atoms): 1 s on 4 vCPUs (Intel Xeon).", "Together these used 29 vCPU-minutes."]}}